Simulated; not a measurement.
{"material": "amorphous Ge₀.₆Al₀.₄O₁.₈ on GaN", "family": "amorphous insulators on GaN and silicon carbide", "design": {"channel": "GaN", "host": "Ge", "guest": "Al", "share": 0.4, "nitrogen": 0}, "what": "one periodic stack of amorphous Ge₀.₆Al₀.₄O₁.₈ and GaN(0001), with two interfaces", "formula": "Al18Ga120Ge27H18N120O90", "method": "Quenched from the melt with the learned potential PET-MAD, and partly relaxed in r²SCAN with the channel's inner planes held. The barriers use this stack's line-up, HSE06 edges for the channel, and dielectric-dependent PBE0 edges for the vibrating glass. The channel is two mirrored halves, whose backs are capped with hydrogen and face each other across a gap.", "check_against_measurements": {"summary": "Barriers for holes were compared with 18 photoemission values from three groups, mostly of simple oxides on GaN. A change of insulator within one group's values was 0.63 eV off, against 1.03 eV for predicting no change, but among the metal oxides alone it was hardly better than predicting no change. Barriers for electrons failed the same check (1.6 eV off, no better than no change), and oxynitrides, the interface's own dipole and the other properties are unchecked.", "properties": {"barrier for holes": {"bar": "missed, with an error in a change of 0.63 eV, where 0.5 was allowed and predicting no change gives 1.03", "least_change_taken_as_resolved": "0.65 eV"}}, "failed": {"barrier for electrons": "an error in a change of 1.63 eV, against a bar of 0.50 and 1.60 for predicting no change"}}, "known_limit": "Against 12 measured cases on GaN and SiC, ten of this method's conduction edges were within about 0.8 eV, as often high as low. MgO's was about 3 eV too low, and that of an oxide of Al and Ti 1.5 eV too high. So a change in the barrier for electrons between insulators was no better than predicting none.", "caveats": ["By our own rule, a cell is partly crystallised if its cations' strongest Bragg peak is over half a perfect crystal's. Glassy ones have 0.15 to 0.4 of it, and some lie between.", "The hybrid's gaps of these glasses can miss those of real films by about 2 eV either way. Silica's is 9.9 eV against a measured 8.9 (Afanas'ev and Stesmans, 2000), and MgO's barriers on GaN are 2.3 eV for holes and 0.1 for electrons, against a measured 1.2 and 2.8 (Supardan and colleagues, 2019)."], "quench_ps": 13.8, "partly_crystallised": false, "strongest_bragg_peak_of_the_cations": 0.168, "barriers_ev": {"electrons": 1.486, "holes": 2.026}, "r2scan_gap_at_one_k_point_ev": 1.941, "largest_force_left_ev_angstrom": 0.062, "structure_from_learned_potential": {"lattice_angstrom": [[9.567, 5.524, 0.0], [-9.567, 5.524, 0.0], [0.0, 0.0, 48.8]], "sites_fractional": [["Ga", 0.0015, 0.5014, 0.5734], ["Ga", 0.1701, 0.8346, 0.5761], ["Ga", 0.997, 0.9954, 0.5742], ["Ga", 0.1608, 0.3246, 0.577], ["Ga", 0.3407, 0.6697, 0.5778], ["Ga", 0.3318, 0.1604, 0.5778], ["Ga", 0.499, 0.4975, 0.569], ["Ga", 0.6663, 0.8366, 0.5729], ["Ga", 0.5025, 0.0022, 0.5739], ["Ga", 0.6689, 0.3351, 0.5759], ["Ga", 0.8336, 0.6635, 0.5742], ["Ga", 0.8337, 0.167, 0.5759], ["N", 0.1737, 0.6686, 0.5629], ["N", 0.3348, 0.0001, 0.5616], ["N", 0.1669, 0.162, 0.5625], ["N", 0.3291, 0.4956, 0.5634], ["N", 0.4993, 0.8336, 0.5613], ["N", 0.4965, 0.3288, 0.5624], ["N", 0.6646, 0.6658, 0.5608], ["N", 0.8343, 0.0016, 0.5607], ["N", 0.6699, 0.17, 0.5621], ["N", 0.8317, 0.4989, 0.5608], ["N", 0.0014, 0.8312, 0.5618], ["N", 0.0009, 0.3331, 0.5619], ["Ga", 0.1683, 0.6678, 0.5226], ["Ga", 0.333, 0.0001, 0.5221], ["Ga", 0.1673, 0.1661, 0.5226], ["Ga", 0.3306, 0.4994, 0.5221], ["Ga", 0.4992, 0.8331, 0.5217], ["Ga", 0.4992, 0.3304, 0.5217], ["Ga", 0.6677, 0.6677, 0.5209], ["Ga", 0.8341, 0.0011, 0.5214], ["Ga", 0.6678, 0.1674, 0.5221], ["Ga", 0.8327, 0.4996, 0.5215], ["Ga", 0.0009, 0.8335, 0.522], ["Ga", 1.0, 0.3328, 0.5222], ["N", 0.0, 0.5, 0.5086], ["N", 0.1667, 0.8333, 0.5086], ["N", 0.0, 0.0, 0.5086], ["N", 0.1667, 0.3333, 0.5086], ["N", 0.3333, 0.6667, 0.5086], ["N", 0.3333, 0.1667, 0.5086], ["N", 0.5, 0.5, 0.5086], ["N", 0.6667, 0.8333, 0.5086], ["N", 0.5, 0.0, 0.5086], ["N", 0.6667, 0.3333, 0.5086], ["N", 0.8333, 0.6667, 0.5086], ["N", 0.8333, 0.1667, 0.5086], ["Ga", 0.0, 0.5, 0.4685], ["Ga", 0.1667, 0.8333, 0.4685], ["Ga", 0.0, 0.0, 0.4685], ["Ga", 0.1667, 0.3333, 0.4685], ["Ga", 0.3333, 0.6667, 0.4685], ["Ga", 0.3333, 0.1667, 0.4685], ["Ga", 0.5, 0.5, 0.4685], ["Ga", 0.6667, 0.8333, 0.4685], ["Ga", 0.5, 0.0, 0.4685], ["Ga", 0.6667, 0.3333, 0.4685], ["Ga", 0.8333, 0.6667, 0.4685], ["Ga", 0.8333, 0.1667, 0.4685], ["N", 0.1667, 0.6667, 0.4554], ["N", 0.3333, 1.0, 0.4554], ["N", 0.1667, 0.1667, 0.4554], ["N", 0.3333, 0.5, 0.4554], ["N", 0.5, 0.8333, 0.4554], ["N", 0.5, 0.3333, 0.4554], ["N", 0.6667, 0.6667, 0.4554], ["N", 0.8333, 1.0, 0.4554], ["N", 0.6667, 0.1667, 0.4554], ["N", 0.8333, 0.5, 0.4554], ["N", 0.0, 0.8333, 0.4554], ["N", 1.0, 0.3333, 0.4554], ["Ga", 0.1667, 0.6667, 0.4153], ["Ga", 0.3333, 1.0, 0.4153], ["Ga", 0.1667, 0.1667, 0.4153], ["Ga", 0.3333, 0.5, 0.4153], ["Ga", 0.5, 0.8333, 0.4153], ["Ga", 0.5, 0.3333, 0.4153], ["Ga", 0.6667, 0.6667, 0.4153], ["Ga", 0.8333, 1.0, 0.4153], ["Ga", 0.6667, 0.1667, 0.4153], ["Ga", 0.8333, 0.5, 0.4153], ["Ga", 0.0, 0.8333, 0.4153], ["Ga", 1.0, 0.3333, 0.4153], ["N", 0.0, 0.5, 0.4022], ["N", 0.1667, 0.8333, 0.4022], ["N", 0.0, 0.0, 0.4022], ["N", 0.1667, 0.3333, 0.4022], ["N", 0.3333, 0.6667, 0.4022], ["N", 0.3333, 0.1667, 0.4022], ["N", 0.5, 0.5, 0.4022], ["N", 0.6667, 0.8333, 0.4022], ["N", 0.5, 0.0, 0.4022], ["N", 0.6667, 0.3333, 0.4022], ["N", 0.8333, 0.6667, 0.4022], ["N", 0.8333, 0.1667, 0.4022], ["Ga", 0.0, 0.5, 0.3621], ["Ga", 0.1667, 0.8333, 0.3621], ["Ga", 0.0, 0.0, 0.3621], ["Ga", 0.1667, 0.3333, 0.3621], ["Ga", 0.3333, 0.6667, 0.3621], ["Ga", 0.3333, 0.1667, 0.3621], ["Ga", 0.5, 0.5, 0.3621], ["Ga", 0.6667, 0.8333, 0.3621], ["Ga", 0.5, 0.0, 0.3621], ["Ga", 0.6667, 0.3333, 0.3621], ["Ga", 0.8333, 0.6667, 0.3621], ["Ga", 0.8333, 0.1667, 0.3621], ["N", 0.1667, 0.6667, 0.349], ["N", 0.3333, 1.0, 0.349], ["N", 0.1667, 0.1667, 0.349], ["N", 0.3333, 0.5, 0.349], ["N", 0.5, 0.8333, 0.349], ["N", 0.5, 0.3333, 0.349], ["N", 0.6667, 0.6667, 0.349], ["N", 0.8333, 1.0, 0.349], ["N", 0.6667, 0.1667, 0.349], ["N", 0.8333, 0.5, 0.349], ["N", 0.0, 0.8333, 0.349], ["N", 1.0, 0.3333, 0.349], ["H", 0.3333, 1.0, 0.3281], ["H", 0.1667, 0.1667, 0.3281], ["H", 0.3333, 0.5, 0.3281], ["H", 0.5, 0.8333, 0.3281], ["H", 0.6667, 0.6667, 0.3281], ["H", 0.6667, 0.1667, 0.3281], ["H", 0.8333, 0.5, 0.3281], ["H", 0.0, 0.8333, 0.3281], ["H", 1.0, 0.3333, 0.3281], ["Ga", 0.0057, 0.4979, 0.9989], ["Ga", 0.1666, 0.8333, 0.9991], ["Ga", 0.0021, 0.9973, 0.0051], ["Ga", 0.1717, 0.3344, 0.0017], ["Ga", 0.3346, 0.6698, 0.0017], ["Ga", 0.3345, 0.1692, 0.0018], ["Ga", 0.5082, 0.5048, 0.9976], ["Ga", 0.6704, 0.8333, 0.0023], ["Ga", 0.512, 0.0028, 0.9973], ["Ga", 0.663, 0.3318, 0.9983], ["Ga", 0.8412, 0.6687, 0.0022], ["Ga", 0.8381, 0.1736, 0.9996], ["N", 0.1671, 0.6678, 0.0133], ["N", 0.3394, 0.0002, 0.0104], ["N", 0.1696, 0.1686, 0.0151], ["N", 0.3397, 0.5037, 0.012], ["N", 0.5032, 0.8354, 0.0136], ["N", 0.5007, 0.337, 0.0133], ["N", 0.672, 0.6674, 0.0141], ["N", 0.8352, 0.004, 0.0131], ["N", 0.6689, 0.169, 0.0126], ["N", 0.8359, 0.4957, 0.0114], ["N", 0.0059, 0.8317, 0.0158], ["N", 0.0064, 0.3358, 0.0141], ["Ga", 0.1659, 0.6665, 0.0531], ["Ga", 0.3345, 0.9993, 0.0522], ["Ga", 0.1679, 0.1678, 0.0544], ["Ga", 0.3351, 0.5006, 0.0528], ["Ga", 0.5004, 0.8343, 0.0533], ["Ga", 0.5009, 0.3348, 0.053], ["Ga", 0.6667, 0.6659, 0.0535], ["Ga", 0.8329, 0.0011, 0.0535], ["Ga", 0.6665, 0.1669, 0.0526], ["Ga", 0.8336, 0.4983, 0.0524], ["Ga", 0.001, 0.8322, 0.0546], ["Ga", 0.0007, 0.3339, 0.0534], ["N", 0.0, 0.5, 0.0663], ["N", 0.1667, 0.8333, 0.0663], ["N", 0.0, 0.0, 0.0663], ["N", 0.1667, 0.3333, 0.0663], ["N", 0.3333, 0.6667, 0.0663], ["N", 0.3333, 0.1667, 0.0663], ["N", 0.5, 0.5, 0.0663], ["N", 0.6667, 0.8333, 0.0663], ["N", 0.5, 0.0, 0.0663], ["N", 0.6667, 0.3333, 0.0663], ["N", 0.8333, 0.6667, 0.0663], ["N", 0.8333, 0.1667, 0.0663], ["Ga", 0.0, 0.5, 0.1064], ["Ga", 0.1667, 0.8333, 0.1064], ["Ga", 0.0, 0.0, 0.1064], ["Ga", 0.1667, 0.3333, 0.1064], ["Ga", 0.3333, 0.6667, 0.1064], ["Ga", 0.3333, 0.1667, 0.1064], ["Ga", 0.5, 0.5, 0.1064], ["Ga", 0.6667, 0.8333, 0.1064], ["Ga", 0.5, 0.0, 0.1064], ["Ga", 0.6667, 0.3333, 0.1064], ["Ga", 0.8333, 0.6667, 0.1064], ["Ga", 0.8333, 0.1667, 0.1064], ["N", 0.1667, 0.6667, 0.1196], ["N", 0.3333, 1.0, 0.1196], ["N", 0.1667, 0.1667, 0.1196], ["N", 0.3333, 0.5, 0.1196], ["N", 0.5, 0.8333, 0.1196], ["N", 0.5, 0.3333, 0.1196], ["N", 0.6667, 0.6667, 0.1196], ["N", 0.8333, 1.0, 0.1196], ["N", 0.6667, 0.1667, 0.1196], ["N", 0.8333, 0.5, 0.1196], ["N", 0.0, 0.8333, 0.1196], ["N", 1.0, 0.3333, 0.1196], ["Ga", 0.1667, 0.6667, 0.1597], ["Ga", 0.3333, 1.0, 0.1597], ["Ga", 0.1667, 0.1667, 0.1597], ["Ga", 0.3333, 0.5, 0.1597], ["Ga", 0.5, 0.8333, 0.1597], ["Ga", 0.5, 0.3333, 0.1597], ["Ga", 0.6667, 0.6667, 0.1597], ["Ga", 0.8333, 1.0, 0.1597], ["Ga", 0.6667, 0.1667, 0.1597], ["Ga", 0.8333, 0.5, 0.1597], ["Ga", 0.0, 0.8333, 0.1597], ["Ga", 1.0, 0.3333, 0.1597], ["N", 0.0, 0.5, 0.1728], ["N", 0.1667, 0.8333, 0.1728], ["N", 0.0, 0.0, 0.1728], ["N", 0.1667, 0.3333, 0.1728], ["N", 0.3333, 0.6667, 0.1728], ["N", 0.3333, 0.1667, 0.1728], ["N", 0.5, 0.5, 0.1728], ["N", 0.6667, 0.8333, 0.1728], ["N", 0.5, 0.0, 0.1728], ["N", 0.6667, 0.3333, 0.1728], ["N", 0.8333, 0.6667, 0.1728], ["N", 0.8333, 0.1667, 0.1728], ["Ga", 0.0, 0.5, 0.2129], ["Ga", 0.1667, 0.8333, 0.2129], ["Ga", 0.0, 0.0, 0.2129], ["Ga", 0.1667, 0.3333, 0.2129], ["Ga", 0.3333, 0.6667, 0.2129], ["Ga", 0.3333, 0.1667, 0.2129], ["Ga", 0.5, 0.5, 0.2129], ["Ga", 0.6667, 0.8333, 0.2129], ["Ga", 0.5, 0.0, 0.2129], ["Ga", 0.6667, 0.3333, 0.2129], ["Ga", 0.8333, 0.6667, 0.2129], ["Ga", 0.8333, 0.1667, 0.2129], ["N", 0.1667, 0.6667, 0.226], ["N", 0.3333, 1.0, 0.226], ["N", 0.1667, 0.1667, 0.226], ["N", 0.3333, 0.5, 0.226], ["N", 0.5, 0.8333, 0.226], ["N", 0.5, 0.3333, 0.226], ["N", 0.6667, 0.6667, 0.226], ["N", 0.8333, 1.0, 0.226], ["N", 0.6667, 0.1667, 0.226], ["N", 0.8333, 0.5, 0.226], ["N", 0.0, 0.8333, 0.226], ["N", 1.0, 0.3333, 0.226], ["H", 0.3333, 1.0, 0.2469], ["H", 0.1667, 0.1667, 0.2469], ["H", 0.3333, 0.5, 0.2469], ["H", 0.5, 0.8333, 0.2469], ["H", 0.6667, 0.6667, 0.2469], ["H", 0.6667, 0.1667, 0.2469], ["H", 0.8333, 0.5, 0.2469], ["H", 0.0, 0.8333, 0.2469], ["H", 1.0, 0.3333, 0.2469], ["O", 0.4379, 0.0787, 0.9298], ["O", 0.5659, 0.886, 0.6569], ["O", 0.8571, 0.2293, 0.9639], ["O", 0.62, 0.3129, 0.962], ["Ge", 0.1986, 0.5871, 0.6754], ["Al", 0.1741, 0.6696, 0.9449], ["Al", 0.2722, 0.4131, 0.8645], ["Ge", 0.9313, 0.3849, 0.7261], ["O", 0.4122, 0.5319, 0.8855], ["O", 0.8163, 0.4533, 0.7212], ["O", 0.1326, 0.6916, 0.6603], ["Ge", 0.378, 0.9424, 0.696], ["Ge", 0.6922, 0.0557, 0.727], ["O", 0.7193, 0.9152, 0.7238], ["O", 0.1691, 0.4997, 0.8627], ["O", 0.3277, 0.1431, 0.6153], ["Ge", 0.7951, 0.8092, 0.6251], ["Al", 0.8088, 0.8274, 0.7218], ["O", 0.0198, 0.3677, 0.9123], ["O", 0.0626, 0.5032, 0.9617], ["O", 0.3197, 0.1933, 0.9637], ["O", 0.1023, 0.5111, 0.7104], ["O", 0.388, 0.9968, 0.772], ["O", 0.6688, 0.2284, 0.9056], ["O", 0.2078, 0.2532, 0.8808], ["Ge", 0.1838, 0.2523, 0.8087], ["O", 0.1738, 0.844, 0.6135], ["O", 0.8467, 0.8427, 0.9284], ["O", 0.4024, 0.7568, 0.8616], ["O", 0.3233, 0.399, 0.83], ["Al", 0.5852, 0.0598, 0.9214], ["O", 0.472, 0.8683, 0.9158], ["O", 0.0694, 0.2869, 0.7916], ["O", 0.5883, 0.681, 0.826], ["O", 0.1303, 0.0035, 0.9234], ["O", 0.3728, 0.7287, 0.8136], ["O", 0.5913, 0.9743, 0.8141], ["O", 0.6424, 0.3516, 0.6118], ["O", 0.5891, 0.4229, 0.6664], ["Ge", 0.013, 0.3173, 0.9457], ["O", 0.4983, 0.0079, 0.6108], ["O", 0.9916, 0.4393, 0.7587], ["Al", 0.9985, 0.9695, 0.6715], ["O", 0.8288, 0.7309, 0.7494], ["O", 0.552, 0.0322, 0.7066], ["O", 0.1349, 0.2824, 0.6135], ["O", 0.1069, 0.7043, 0.8489], ["Ge", 0.98, 0.1519, 0.6275], ["O", 0.8232, 0.2105, 0.8602], ["O", 0.859, 0.703, 0.9653], ["O", 0.9337, 0.0296, 0.8811], ["O", 0.1622, 0.3115, 0.9632], ["Ge", 0.1016, 0.0936, 0.8662], ["O", 0.0012, 0.1453, 0.9333], ["O", 0.6595, 0.3445, 0.8532], ["O", 0.1445, 0.5416, 0.807], ["Al", 0.5319, 0.8187, 0.833], ["O", 0.3745, 0.6639, 0.6143], ["O", 0.3621, 0.6064, 0.669], ["O", 0.763, 0.6625, 0.7017], ["O", 0.1241, 0.9761, 0.76], ["O", 0.5638, 0.206, 0.8014], ["Ge", 0.7571, 0.7604, 0.8427], ["O", 0.8523, 0.3915, 0.81], ["O", 0.5503, 0.5359, 0.961], ["O", 0.0514, 0.7274, 0.7276], ["Ge", 0.6682, 0.3537, 0.6464], ["Al", 0.4907, 0.5098, 0.8096], ["Al", 0.7174, 0.606, 0.6665], ["O", 0.9721, 0.5128, 0.609], ["Al", 0.7886, 0.0491, 0.871], ["O", 0.6739, 0.0897, 0.7613], ["O", 0.8479, 0.2116, 0.7165], ["O", 0.0435, 0.9858, 0.9695], ["Al", 0.068, 0.5095, 0.8909], ["Ge", 0.485, 0.7113, 0.6426], ["O", 0.7044, 0.8901, 0.8524], ["Ge", 0.2553, 0.0285, 0.7837], ["Ge", 0.5526, 0.0551, 0.7879], ["O", 0.9829, 0.9323, 0.7079], ["O", 0.3386, 0.7126, 0.9638], ["O", 0.2982, 0.7595, 0.7023], ["O", 0.6668, 0.1986, 0.6565], ["O", 0.5708, 0.9894, 0.9612], ["O", 0.8349, 0.5146, 0.6563], ["O", 0.3895, 0.9869, 0.6595], ["Ge", 0.474, 0.2383, 0.941], ["Al", 0.1805, 0.6715, 0.7297], ["O", 0.4872, 0.6661, 0.9247], ["O", 0.8917, 0.4858, 0.8854], ["Ge", 0.5088, 0.8126, 0.948], ["Al", 0.2292, 0.6533, 0.8389], ["Ge", 0.5605, 0.0299, 0.6432], ["O", 0.8382, 0.1605, 0.6137], ["O", 0.6827, 0.5746, 0.9173], ["Al", 0.393, 0.7031, 0.8959], ["O", 0.0579, 0.4372, 0.6583], ["Al", 0.9924, 0.395, 0.7932], ["Al", 0.8747, 0.0004, 0.9158], ["O", 0.2808, 0.6894, 0.7574], ["O", 0.1394, 0.7976, 0.9608], ["Ge", 0.7572, 0.3066, 0.8759], ["O", 0.2804, 0.9964, 0.7134], ["O", 0.6714, 0.8447, 0.6104], ["O", 0.3973, 0.5294, 0.7823], ["O", 0.2143, 0.6434, 0.9105], ["Ge", 0.146, 0.1331, 0.9475], ["O", 0.9149, 0.8161, 0.825], ["O", 0.86, 0.8072, 0.6584], ["O", 0.6256, 0.474, 0.8085], ["Ge", 0.0099, 0.8367, 0.9409], ["Ge", 0.2999, 0.612, 0.7858], ["Ge", 0.9979, 0.5444, 0.6428], ["O", 0.2027, 0.9197, 0.8126], ["Al", 0.1148, 0.9195, 0.727], ["Ge", 0.4977, 0.5102, 0.9159], ["O", 0.1288, 0.9522, 0.8665], ["Ge", 0.2525, 0.9899, 0.6344], ["O", 0.7791, 0.6752, 0.8696], ["O", 0.9847, 0.7029, 0.9173], ["O", 0.957, 0.9813, 0.6126], ["Ge", 0.0785, 0.8386, 0.8378], ["Ge", 0.8592, 0.6244, 0.7274], ["O", 0.8161, 0.6779, 0.6107], ["O", 0.2937, 0.2006, 0.7934], ["Al", 0.7108, 0.6885, 0.9479], ["O", 0.4231, 0.33, 0.9183], ["O", 0.0728, 0.1262, 0.8324], ["O", 0.9669, 0.1029, 0.6614], ["O", 0.1565, 0.9929, 0.6615], ["O", 0.6151, 0.6635, 0.6466], ["O", 0.7321, 0.0232, 0.9069], ["Al", 0.8369, 0.6137, 0.8961], ["O", 0.6537, 0.8075, 0.9641], ["Ge", 0.6854, 0.3599, 0.817]]}, "structure_after_r2scan": {"lattice_angstrom": [[9.567, 5.524, 0.0], [-9.567, 5.524, 0.0], [0.0, 0.0, 48.8]], "sites_fractional": [["Ga", 0.0002, 0.5016, 0.5736], ["Ga", 0.169, 0.8347, 0.576], ["Ga", 0.9977, 0.9973, 0.5737], ["Ga", 0.1612, 0.3267, 0.5767], ["Ga", 0.3397, 0.6697, 0.5778], ["Ga", 0.3308, 0.1603, 0.5776], ["Ga", 0.4992, 0.4978, 0.5695], ["Ga", 0.666, 0.8368, 0.573], ["Ga", 0.5014, 0.0018, 0.5741], ["Ga", 0.6675, 0.3351, 0.5759], ["Ga", 0.8333, 0.6642, 0.5742], ["Ga", 0.8334, 0.1675, 0.5755], ["N", 0.1725, 0.6685, 0.563], ["N", 0.334, 0.0, 0.5616], ["N", 0.167, 0.1638, 0.5624], ["N", 0.3295, 0.4967, 0.5634], ["N", 0.4989, 0.8337, 0.5614], ["N", 0.4954, 0.3285, 0.5622], ["N", 0.6644, 0.6661, 0.561], ["N", 0.834, 0.0021, 0.5606], ["N", 0.6688, 0.1698, 0.5622], ["N", 0.8304, 0.499, 0.5608], ["N", 0.0009, 0.8322, 0.5616], ["N", 0.0007, 0.3343, 0.5619], ["Ga", 0.1682, 0.6678, 0.5227], ["Ga", 0.333, 0.0001, 0.5221], ["Ga", 0.1673, 0.1664, 0.5224], ["Ga", 0.3308, 0.4996, 0.5222], ["Ga", 0.4992, 0.8332, 0.5218], ["Ga", 0.499, 0.3306, 0.5218], ["Ga", 0.6676, 0.6676, 0.521], ["Ga", 0.8339, 0.0011, 0.5214], ["Ga", 0.6675, 0.1673, 0.5222], ["Ga", 0.8325, 0.4996, 0.5215], ["Ga", 0.0008, 0.8335, 0.5219], ["Ga", 0.9999, 0.3331, 0.5221], ["N", 0.0, 0.5, 0.5086], ["N", 0.1667, 0.8333, 0.5086], ["N", 0.0, 0.0, 0.5086], ["N", 0.1667, 0.3333, 0.5086], ["N", 0.3333, 0.6667, 0.5086], ["N", 0.3333, 0.1667, 0.5086], ["N", 0.5, 0.5, 0.5086], ["N", 0.6667, 0.8333, 0.5086], ["N", 0.5, 0.0, 0.5086], ["N", 0.6667, 0.3333, 0.5086], ["N", 0.8333, 0.6667, 0.5086], ["N", 0.8333, 0.1667, 0.5086], ["Ga", 0.0, 0.5, 0.4685], ["Ga", 0.1667, 0.8333, 0.4685], ["Ga", 0.0, 0.0, 0.4685], ["Ga", 0.1667, 0.3333, 0.4685], ["Ga", 0.3333, 0.6667, 0.4685], ["Ga", 0.3333, 0.1667, 0.4685], ["Ga", 0.5, 0.5, 0.4685], ["Ga", 0.6667, 0.8333, 0.4685], ["Ga", 0.5, 0.0, 0.4685], ["Ga", 0.6667, 0.3333, 0.4685], ["Ga", 0.8333, 0.6667, 0.4685], ["Ga", 0.8333, 0.1667, 0.4685], ["N", 0.1667, 0.6667, 0.4554], ["N", 0.3333, 1.0, 0.4554], ["N", 0.1667, 0.1667, 0.4554], ["N", 0.3333, 0.5, 0.4554], ["N", 0.5, 0.8333, 0.4554], ["N", 0.5, 0.3333, 0.4554], ["N", 0.6667, 0.6667, 0.4554], ["N", 0.8333, 1.0, 0.4554], ["N", 0.6667, 0.1667, 0.4554], ["N", 0.8333, 0.5, 0.4554], ["N", 0.0, 0.8333, 0.4554], ["N", 1.0, 0.3333, 0.4554], ["Ga", 0.1667, 0.6667, 0.4153], ["Ga", 0.3333, 1.0, 0.4153], ["Ga", 0.1667, 0.1667, 0.4153], ["Ga", 0.3333, 0.5, 0.4153], ["Ga", 0.5, 0.8333, 0.4153], ["Ga", 0.5, 0.3333, 0.4153], ["Ga", 0.6667, 0.6667, 0.4153], ["Ga", 0.8333, 1.0, 0.4153], ["Ga", 0.6667, 0.1667, 0.4153], ["Ga", 0.8333, 0.5, 0.4153], ["Ga", 0.0, 0.8333, 0.4153], ["Ga", 1.0, 0.3333, 0.4153], ["N", 0.0, 0.5, 0.4022], ["N", 0.1667, 0.8333, 0.4022], ["N", 0.0, 0.0, 0.4022], ["N", 0.1667, 0.3333, 0.4022], ["N", 0.3333, 0.6667, 0.4022], ["N", 0.3333, 0.1667, 0.4022], ["N", 0.5, 0.5, 0.4022], ["N", 0.6667, 0.8333, 0.4022], ["N", 0.5, 0.0, 0.4022], ["N", 0.6667, 0.3333, 0.4022], ["N", 0.8333, 0.6667, 0.4022], ["N", 0.8333, 0.1667, 0.4022], ["Ga", 0.0, 0.5, 0.3621], ["Ga", 0.1667, 0.8333, 0.3621], ["Ga", 0.0, 0.0, 0.3621], ["Ga", 0.1667, 0.3333, 0.3621], ["Ga", 0.3333, 0.6667, 0.3621], ["Ga", 0.3333, 0.1667, 0.3621], ["Ga", 0.5, 0.5, 0.3621], ["Ga", 0.6667, 0.8333, 0.3621], ["Ga", 0.5, 0.0, 0.3621], ["Ga", 0.6667, 0.3333, 0.3621], ["Ga", 0.8333, 0.6667, 0.3621], ["Ga", 0.8333, 0.1667, 0.3621], ["N", 0.1667, 0.6667, 0.349], ["N", 0.3333, 1.0, 0.349], ["N", 0.1667, 0.1667, 0.349], ["N", 0.3333, 0.5, 0.349], ["N", 0.5, 0.8333, 0.349], ["N", 0.5, 0.3333, 0.349], ["N", 0.6667, 0.6667, 0.349], ["N", 0.8333, 1.0, 0.349], ["N", 0.6667, 0.1667, 0.349], ["N", 0.8333, 0.5, 0.349], ["N", 0.0, 0.8333, 0.349], ["N", 1.0, 0.3333, 0.349], ["H", 0.3333, 1.0, 0.3281], ["H", 0.1667, 0.1667, 0.3281], ["H", 0.3333, 0.5, 0.3281], ["H", 0.5, 0.8333, 0.3281], ["H", 0.6667, 0.6667, 0.3281], ["H", 0.6667, 0.1667, 0.3281], ["H", 0.8333, 0.5, 0.3281], ["H", 0.0, 0.8333, 0.3281], ["H", 1.0, 0.3333, 0.3281], ["Ga", 0.003, 0.4979, 0.9991], ["Ga", 0.1633, 0.8331, 0.9988], ["Ga", 0.9992, 0.9971, 0.005], ["Ga", 0.1681, 0.334, 0.0014], ["Ga", 0.3324, 0.6701, 0.0016], ["Ga", 0.331, 0.1695, 0.0015], ["Ga", 0.5034, 0.504, 0.9972], ["Ga", 0.6673, 0.8337, 0.0023], ["Ga", 0.5087, 0.003, 0.9975], ["Ga", 0.6598, 0.3313, 0.9978], ["Ga", 0.8377, 0.6687, 0.0016], ["Ga", 0.8346, 0.1737, 0.9998], ["N", 0.165, 0.6683, 0.0132], ["N", 0.3362, 0.0004, 0.0104], ["N", 0.1666, 0.1686, 0.015], ["N", 0.3363, 0.5034, 0.0119], ["N", 0.5005, 0.8358, 0.0137], ["N", 0.4978, 0.3373, 0.013], ["N", 0.6682, 0.6663, 0.0137], ["N", 0.8327, 0.0041, 0.0131], ["N", 0.6657, 0.1693, 0.0127], ["N", 0.8331, 0.4961, 0.0111], ["N", 0.0029, 0.8313, 0.0154], ["N", 0.0039, 0.3359, 0.0141], ["Ga", 0.1657, 0.6667, 0.0531], ["Ga", 0.334, 0.9994, 0.0521], ["Ga", 0.1675, 0.1679, 0.0543], ["Ga", 0.3347, 0.5005, 0.0527], ["Ga", 0.4999, 0.8344, 0.0534], ["Ga", 0.5005, 0.3349, 0.0528], ["Ga", 0.6663, 0.6656, 0.0533], ["Ga", 0.8327, 0.0012, 0.0535], ["Ga", 0.666, 0.1671, 0.0526], ["Ga", 0.8331, 0.4985, 0.0523], ["Ga", 0.0007, 0.832, 0.0544], ["Ga", 0.0005, 0.3339, 0.0535], ["N", 0.0, 0.5, 0.0663], ["N", 0.1667, 0.8333, 0.0663], ["N", 0.0, 0.0, 0.0663], ["N", 0.1667, 0.3333, 0.0663], ["N", 0.3333, 0.6667, 0.0663], ["N", 0.3333, 0.1667, 0.0663], ["N", 0.5, 0.5, 0.0663], ["N", 0.6667, 0.8333, 0.0663], ["N", 0.5, 0.0, 0.0663], ["N", 0.6667, 0.3333, 0.0663], ["N", 0.8333, 0.6667, 0.0663], ["N", 0.8333, 0.1667, 0.0663], ["Ga", 0.0, 0.5, 0.1064], ["Ga", 0.1667, 0.8333, 0.1064], ["Ga", 0.0, 0.0, 0.1064], ["Ga", 0.1667, 0.3333, 0.1064], ["Ga", 0.3333, 0.6667, 0.1064], ["Ga", 0.3333, 0.1667, 0.1064], ["Ga", 0.5, 0.5, 0.1064], ["Ga", 0.6667, 0.8333, 0.1064], ["Ga", 0.5, 0.0, 0.1064], ["Ga", 0.6667, 0.3333, 0.1064], ["Ga", 0.8333, 0.6667, 0.1064], ["Ga", 0.8333, 0.1667, 0.1064], ["N", 0.1667, 0.6667, 0.1196], ["N", 0.3333, 1.0, 0.1196], ["N", 0.1667, 0.1667, 0.1196], ["N", 0.3333, 0.5, 0.1196], ["N", 0.5, 0.8333, 0.1196], ["N", 0.5, 0.3333, 0.1196], ["N", 0.6667, 0.6667, 0.1196], ["N", 0.8333, 1.0, 0.1196], ["N", 0.6667, 0.1667, 0.1196], ["N", 0.8333, 0.5, 0.1196], ["N", 0.0, 0.8333, 0.1196], ["N", 1.0, 0.3333, 0.1196], ["Ga", 0.1667, 0.6667, 0.1597], ["Ga", 0.3333, 1.0, 0.1597], ["Ga", 0.1667, 0.1667, 0.1597], ["Ga", 0.3333, 0.5, 0.1597], ["Ga", 0.5, 0.8333, 0.1597], ["Ga", 0.5, 0.3333, 0.1597], ["Ga", 0.6667, 0.6667, 0.1597], ["Ga", 0.8333, 1.0, 0.1597], ["Ga", 0.6667, 0.1667, 0.1597], ["Ga", 0.8333, 0.5, 0.1597], ["Ga", 0.0, 0.8333, 0.1597], ["Ga", 1.0, 0.3333, 0.1597], ["N", 0.0, 0.5, 0.1728], ["N", 0.1667, 0.8333, 0.1728], ["N", 0.0, 0.0, 0.1728], ["N", 0.1667, 0.3333, 0.1728], ["N", 0.3333, 0.6667, 0.1728], ["N", 0.3333, 0.1667, 0.1728], ["N", 0.5, 0.5, 0.1728], ["N", 0.6667, 0.8333, 0.1728], ["N", 0.5, 0.0, 0.1728], ["N", 0.6667, 0.3333, 0.1728], ["N", 0.8333, 0.6667, 0.1728], ["N", 0.8333, 0.1667, 0.1728], ["Ga", 0.0, 0.5, 0.2129], ["Ga", 0.1667, 0.8333, 0.2129], ["Ga", 0.0, 0.0, 0.2129], ["Ga", 0.1667, 0.3333, 0.2129], ["Ga", 0.3333, 0.6667, 0.2129], ["Ga", 0.3333, 0.1667, 0.2129], ["Ga", 0.5, 0.5, 0.2129], ["Ga", 0.6667, 0.8333, 0.2129], ["Ga", 0.5, 0.0, 0.2129], ["Ga", 0.6667, 0.3333, 0.2129], ["Ga", 0.8333, 0.6667, 0.2129], ["Ga", 0.8333, 0.1667, 0.2129], ["N", 0.1667, 0.6667, 0.226], ["N", 0.3333, 1.0, 0.226], ["N", 0.1667, 0.1667, 0.226], ["N", 0.3333, 0.5, 0.226], ["N", 0.5, 0.8333, 0.226], ["N", 0.5, 0.3333, 0.226], ["N", 0.6667, 0.6667, 0.226], ["N", 0.8333, 1.0, 0.226], ["N", 0.6667, 0.1667, 0.226], ["N", 0.8333, 0.5, 0.226], ["N", 0.0, 0.8333, 0.226], ["N", 1.0, 0.3333, 0.226], ["H", 0.3333, 1.0, 0.2469], ["H", 0.1667, 0.1667, 0.2469], ["H", 0.3333, 0.5, 0.2469], ["H", 0.5, 0.8333, 0.2469], ["H", 0.6667, 0.6667, 0.2469], ["H", 0.6667, 0.1667, 0.2469], ["H", 0.8333, 0.5, 0.2469], ["H", 0.0, 0.8333, 0.2469], ["H", 1.0, 0.3333, 0.2469], ["O", 0.4221, 0.0757, 0.9309], ["O", 0.5521, 0.88, 0.6572], ["O", 0.8486, 0.2297, 0.9643], ["O", 0.6119, 0.3168, 0.9617], ["Ge", 0.1787, 0.5824, 0.676], ["Al", 0.1699, 0.6695, 0.9456], ["Al", 0.2514, 0.4097, 0.8665], ["Ge", 0.9139, 0.3841, 0.7269], ["O", 0.3848, 0.5252, 0.889], ["O", 0.7999, 0.4533, 0.7223], ["O", 0.1162, 0.6886, 0.6605], ["Ge", 0.3606, 0.9416, 0.6963], ["Ge", 0.6736, 0.0544, 0.7274], ["O", 0.7032, 0.9157, 0.7236], ["O", 0.1497, 0.4972, 0.8634], ["O", 0.3195, 0.1404, 0.6151], ["Ge", 0.8036, 0.8199, 0.6242], ["Al", 0.7912, 0.8262, 0.7215], ["O", 0.0032, 0.3674, 0.9126], ["O", 0.0578, 0.503, 0.9619], ["O", 0.3107, 0.1947, 0.9638], ["O", 0.0835, 0.5105, 0.7108], ["O", 0.3673, 0.9963, 0.7726], ["O", 0.6483, 0.226, 0.9056], ["O", 0.1894, 0.2491, 0.8822], ["Ge", 0.1634, 0.251, 0.8103], ["O", 0.1662, 0.8422, 0.6133], ["O", 0.8368, 0.8453, 0.928], ["O", 0.3861, 0.7514, 0.862], ["O", 0.3036, 0.3976, 0.8317], ["Al", 0.5693, 0.0588, 0.9217], ["O", 0.4543, 0.8686, 0.9161], ["O", 0.0439, 0.2815, 0.7942], ["O", 0.569, 0.68, 0.8263], ["O", 0.1225, 0.0058, 0.923], ["O", 0.353, 0.7276, 0.814], ["O", 0.5711, 0.9726, 0.8145], ["O", 0.6336, 0.3506, 0.6115], ["O", 0.5724, 0.4144, 0.6663], ["Ge", 0.0033, 0.3172, 0.9457], ["O", 0.4901, 0.0037, 0.6109], ["O", 0.9763, 0.4345, 0.7595], ["Al", 0.9876, 0.9703, 0.6719], ["O", 0.8095, 0.73, 0.7492], ["O", 0.5356, 0.0316, 0.7063], ["O", 0.1358, 0.2888, 0.6134], ["O", 0.0893, 0.7032, 0.8489], ["Ge", 0.9811, 0.1594, 0.6276], ["O", 0.804, 0.209, 0.8605], ["O", 0.8486, 0.7042, 0.9648], ["O", 0.915, 0.0289, 0.8815], ["O", 0.1542, 0.3113, 0.9628], ["Ge", 0.0843, 0.0894, 0.8676], ["O", 0.9903, 0.1459, 0.9331], ["O", 0.6387, 0.3413, 0.8538], ["O", 0.1241, 0.5405, 0.8076], ["Al", 0.5128, 0.817, 0.8333], ["O", 0.3689, 0.6641, 0.6145], ["O", 0.3411, 0.6001, 0.6697], ["O", 0.7491, 0.662, 0.7011], ["O", 0.1062, 0.9758, 0.7605], ["O", 0.5435, 0.2048, 0.8018], ["Ge", 0.738, 0.7591, 0.8429], ["O", 0.8307, 0.3933, 0.81], ["O", 0.5342, 0.5387, 0.9599], ["O", 0.0346, 0.7276, 0.7279], ["Ge", 0.6537, 0.3482, 0.6463], ["Al", 0.468, 0.5073, 0.8107], ["Al", 0.6965, 0.5996, 0.6664], ["O", 0.9635, 0.5129, 0.6088], ["Al", 0.7704, 0.0478, 0.8713], ["O", 0.6516, 0.0849, 0.7617], ["O", 0.8279, 0.2113, 0.7168], ["O", 0.0342, 0.9863, 0.969], ["Al", 0.0516, 0.5109, 0.8917], ["Ge", 0.4688, 0.703, 0.6441], ["O", 0.6868, 0.8897, 0.8524], ["Ge", 0.2361, 0.0304, 0.7845], ["Ge", 0.5318, 0.0535, 0.7885], ["O", 0.9671, 0.9317, 0.7082], ["O", 0.3348, 0.7109, 0.9636], ["O", 0.2815, 0.7595, 0.7027], ["O", 0.6553, 0.1939, 0.6559], ["O", 0.5633, 0.9917, 0.961], ["O", 0.8188, 0.5119, 0.6558], ["O", 0.3759, 0.9838, 0.6596], ["Ge", 0.4641, 0.2383, 0.941], ["Al", 0.1638, 0.6722, 0.73], ["O", 0.4985, 0.6835, 0.9233], ["O", 0.8746, 0.4846, 0.8856], ["Ge", 0.5042, 0.8167, 0.9475], ["Al", 0.2107, 0.6503, 0.8395], ["Ge", 0.5463, 0.0233, 0.6437], ["O", 0.8388, 0.1634, 0.6131], ["O", 0.6708, 0.5743, 0.9175], ["Al", 0.3809, 0.7029, 0.8965], ["O", 0.0407, 0.4336, 0.6583], ["Al", 0.9715, 0.3934, 0.7943], ["Al", 0.8586, 0.0019, 0.9163], ["O", 0.2629, 0.6879, 0.7577], ["O", 0.1302, 0.7953, 0.9605], ["Ge", 0.739, 0.3059, 0.8762], ["O", 0.2626, 0.996, 0.7135], ["O", 0.6737, 0.8463, 0.6104], ["O", 0.3731, 0.5244, 0.7835], ["O", 0.202, 0.6414, 0.9111], ["Ge", 0.1368, 0.1341, 0.9472], ["O", 0.8956, 0.8134, 0.8252], ["O", 0.846, 0.8108, 0.6585], ["O", 0.6026, 0.4715, 0.8093], ["Ge", 0.0009, 0.8379, 0.9403], ["Ge", 0.2788, 0.6104, 0.7864], ["Ge", 0.9822, 0.5421, 0.6427], ["O", 0.1851, 0.924, 0.8136], ["Al", 0.0983, 0.9197, 0.7276], ["Ge", 0.4852, 0.5109, 0.9181], ["O", 0.1062, 0.945, 0.8677], ["Ge", 0.2408, 0.9876, 0.6343], ["O", 0.758, 0.6705, 0.8694], ["O", 0.9723, 0.7063, 0.9161], ["O", 0.9617, 0.9881, 0.6123], ["Ge", 0.0594, 0.837, 0.8383], ["Ge", 0.8421, 0.6247, 0.7275], ["O", 0.8184, 0.6835, 0.6106], ["O", 0.2727, 0.2029, 0.7934], ["Al", 0.7021, 0.6935, 0.9471], ["O", 0.4145, 0.3301, 0.9183], ["O", 0.0576, 0.1203, 0.8336], ["O", 0.9634, 0.1076, 0.6613], ["O", 0.1425, 0.989, 0.6611], ["O", 0.5934, 0.6518, 0.6474], ["O", 0.7154, 0.0234, 0.9074], ["Al", 0.8216, 0.6143, 0.8959], ["O", 0.648, 0.811, 0.9645], ["Ge", 0.6636, 0.3585, 0.8176]]}, "definitions": "The barrier for holes is the channel's valence edge less the insulator's, and that for electrons is the insulator's conduction edge less the channel's. By our own rule, the glass's valence edge passes over one filled level for every 20 anions, which in oxides usually puts it 0.2 to 0.7 eV under the highest, and with nitrogen can put it further. Its conduction edge passes over up to as many empty levels that are spread over fewer than ten atoms.", "run_times": ["r²SCAN and HSE06 on the channel's crystal (4 atoms): 11 s on 16 vCPUs (Intel Xeon).", "melt, quench and vibrations of the glass with PET-MAD, 6 runs (112 atoms): 2,410 to 2,509 s each on 4 vCPUs (AMD EPYC).", "r²SCAN relaxation of the glass in the DFT code, 6 runs (112 atoms): 117 to 485 s each on 16 vCPUs (AMD EPYC, Intel Xeon).", "levels of the glass in the DFT code, once with HSE06 and twice with dielectric-dependent PBE0, 6 runs (112 atoms): 287 to 1,444 s each on 16 vCPUs (AMD EPYC, Intel Xeon).", "melt and quench of the insulator on the channel with PET-MAD, 10 runs (303 atoms): 729 to 2,668 s each on 16 vCPUs (AMD EPYC, Intel Xeon).", "r²SCAN relaxation of the stack in the DFT code, 10 runs (393 atoms): 358 to 1,176 s each on 16 vCPUs (AMD EPYC, Intel Xeon)."]}